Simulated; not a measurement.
{"formula": "Y3BS6", "space_group": "Cmc2_1", "property": "spin–orbit splittings at the band edges", "method": {"name": "r²SCAN with spin–orbit coupling", "program": "dft", "known_error": "In our tests on 11 semiconductors with no atom heavier than tellurium, r²SCAN's split-off energies were typically 5% under the measured ones (in Carrier and Wei, arXiv:cond-mat/0403409), while its gaps are usually too narrow, and its spin splittings have had only one test against measurement (Sakano et al., arXiv:1205.3005)."}, "notes": ["The bands, and so the gap, were made self-consistent with spin–orbit coupling, with no atom moved.", "Coordinates of k are in the reciprocal axes of the conventional cell.", "The remaining notes are on the crystal's structure and ground state.", "The gap in r²SCAN is typically 20 to 30% too narrow, by our tests."], "values": {"r²SCAN_gap_without_the_coupling_eV": 2.27, "r²SCAN_gap_with_the_coupling_eV": 2.27, "valence_top_at": "zone-boundary point k = (0, 1, 0)", "conduction_bottom_at": "near k = (0, 1, 0.17)", "valence_spin_splitting_meV": 0, "valence_spin_splitting_coefficient_α_eV_Å": "under 0.05", "conduction_spin_splitting_meV": 0}, "structure": {"cell": {"a": 10.594, "b": 13.019, "c": 6.249}, "sites": [["Y", "4a", 0, 0.101, 0], ["Y", "8b", 0.1829, 0.3983, 0.0941], ["B", "4a", 0, 0.3039, 0.6433], ["S", "4a", 0, 0.292, 0.3317], ["S", "4a", 0, 0.4454, 0.7577], ["S", "8b", 0.1484, 0.2426, 0.7783], ["S", "8b", 0.1623, 0.0304, 0.2979]], "relaxed_in": "r²SCAN", "starting_structure": "a calculated one from the Alexandria database"}, "ground_state": {"method": "r²SCAN", "program": "dft", "energy_above_hull_meV_per_atom": 49, "magnetic_order": "none"}, "notes_on_the_results": {"notes": ["Without the coupling, the valence edge at the zone-boundary point k = (0, 1, 0) has three levels within 181 meV. With it, the second pair of levels there lies 79 meV lower than the first, and the third 184 meV lower. The closest fit to one threefold level has a split-off energy of 29 meV. That doesn't count as a value, since unrelated levels can fit so small an energy by chance.", "Without the coupling, the conduction edge isn't a threefold level that lies clear of the other bands, so it gets no split-off energy.", "Spins at the valence edge: the band's two branches lie within 1 meV of each other. Near the zone-boundary point k = (0, 1, 0) they have no splitting that is linear in k, or one with a coefficient under 0.05 eV Å. The fit gives about 0.027, which is too small to be resolved here.", "Spins at the conduction edge: the band's two branches lie within 1 meV of each other. The edge lies 0.168 Å⁻¹ from the zone-boundary point k = (0, 1, 0), where time reversal makes them meet, and 29 meV lower than the band there. That is more than the splitting, so the edge has been moved by something else, and no linear coefficient describes it."]}, "run_times": {"this_property": ["r²SCAN+SOC single point with band energies (20 atoms, 24 k-points, with a search for the band edges over many further k-points): 90 s on 16 vCPUs (AMD EPYC)."]}}